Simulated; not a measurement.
{"formula": "Sr2N2I", "space_group": "C2/c", "property": "relaxed structure and formation energy", "method": {"name": "r²SCAN", "program": "dft", "known_error": "On compounds other than oxides and halides in our tests, it missed measured formation enthalpies by 0.06 eV per atom and volumes by 1.6% on average. Its competing phases and elements may have used any of our builds. Put on one zero, their energies agreed within 0.13 meV per atom in nine of ten, but about one magnetic run in fifty ended in another state."}, "notes": ["A learned potential took the relaxation's first steps, and DFT finished it. No distortion of lower symmetry was looked for, except any that an order of spins or orbitals brings, so the crystal may be unstable against one.", "The values with spin–orbit coupling rest on a further run, with no atom moved and the spins started along c. All the others leave it out.", "The hull is built from a list of measured and predicted phases of these elements, in the same method. Most of those were relaxed by a learned potential and then loosely by DFT, which in a few left the potential's cell as it was.", "Our list of phases has no other structure of this formula, so none was compared.", "Its gap is called direct or indirect in the zone of the magnetic cell, which is twice as large as the crystal's primitive cell and folds its bands.", "r²SCAN can choose the wrong magnetic order, or give one to a crystal that really has none."], "caution": "Some of these results are doubtful; see the notes after them.", "values": {"formation_energy_eV_per_atom": -1.11, "energy_above_hull_meV_per_atom": 2, "cohesive_energy_eV_per_atom": 3.99, "band_gap_eV": 0.14, "gap_is_direct": false, "least_direct_gap_eV": 0.33, "density_g_per_cm3": 4.69, "volume_Å3_per_atom": 23.38, "magnetic_order": "antiferromagnetic", "kind_of_order_is_decided_in_this_method": true, "net_moment_μB_per_formula_unit": 0.0, "formation_energy_with_spin_orbit_eV_per_atom": -1.104, "band_gap_with_spin_orbit_eV": 0.14, "dimensions_of_bonding": 3, "is_polar": false, "nearest_neighbours_Å": {"N–N": 1.32, "Sr–N": 2.4, "Sr–I": 3.41}, "neighbours": {"Sr": "5 N at 2.40 to 2.90 Å and 3 I (1 at 3.41, 1 at 3.47 and 1 at 3.52 Å)", "N": "1 N at 1.32 Å and 5 Sr at 2.40 to 2.90 Å", "I": "6 Sr (2 at 3.41, 2 at 3.47 and 2 at 3.52 Å)"}, "shortest_distances_of_other_pairs_Å": {"Sr–Sr": 3.6}, "lowest_mixture_of_other_formulas": [{"formula": "SrN2", "space_group": "I4/mmm", "share_of_atoms": 0.45, "formation_energy_eV_per_atom": -0.654, "structure_is_from": "the Materials Project"}, {"formula": "Sr3NI3", "space_group": "C2/m", "share_of_atoms": 0.35, "formation_energy_eV_per_atom": -1.593, "structure_is_from": "OQMD"}, {"formula": "Sr2NI", "space_group": "R-3m", "share_of_atoms": 0.2, "formation_energy_eV_per_atom": -1.302, "structure_is_from": "the Materials Project"}], "energy_above_that_mixture_meV_per_atom": 2}, "structure": {"cell": {"a": 15.849, "b": 4.287, "c": 7.014, "beta": 101.12}, "sites": [["Sr", "8f", 0.1597, 0.2118, 0.1626], ["N", "8f", 0.2257, 0.3605, 0.5267], ["I", "4e", 0, 0.7325, 0.25]], "relaxed_in": "r²SCAN", "before_relaxation": {"source": "a calculated one from the Alexandria database", "space_group": "C2/c", "cell": {"a": 15.877, "b": 4.309, "c": 7.068, "beta": 100.59}, "sites": [["Sr", "8f", 0.1602, 0.2056, 0.1554], ["N", "8f", 0.228, 0.367, 0.5261], ["I", "4e", 0, 0.7305, 0.25]]}}, "notes_on_the_results": {"notes": ["Through its 5 N and 3 I, Sr shares faces with 4 Sr, edges with 10 Sr, and corners with 3 Sr.", "The formation energy is relative to fcc Sr (ferromagnetic in r²SCAN, unlike the real metal; the moments lower that metal by about 8 meV per Sr atom), N₂ molecules and solid I₂.", "The relaxed crystal is itself among the listed phases, one from Alexandria.", "In its magnetic order, a distortion shifts atoms by up to 0.01 Å, which is averaged out in the structure that is given.", "Spin–orbit coupling changes the gap by at most a third, and on average narrows the direct gaps by under a third of the least one, so the bands are taken not to be inverted by it.", "In r²SCAN, a gap as narrow as this crystal's is often half the real one, or less."]}, "run_times": {"relaxation_and_ground_state": ["The learned potential PET-MAD, first guess at the structure, which DFT may not use (10 atoms): 12 s on 4 vCPUs (AMD EPYC).", "r²SCAN single point, 2 runs (10 atoms): 16 s (162 k-points, light settings) and 27 s (48 k-points, spin-polarised) on 4 vCPUs (Intel Xeon).", "r²SCAN single point, 15 runs: from 9 s (10 atoms, 162 k-points, spin-polarised, light settings) to 1.9 min (20 atoms, 288 k-points, spin-polarised) on 16 vCPUs (Intel Xeon), summing to 9.6 min.", "r²SCAN relaxation, 7 runs: from 14 s (10 atoms, 200 k-points, 4 steps) to 2.3 min (20 atoms, 288 k-points, spin-polarised, 2 steps) on 16 vCPUs (Intel Xeon), summing to 8.3 min.", "r²SCAN single point with band energies, 3 runs (20 atoms, spin-polarised): from 28 s (36 k-points, bands at 15 k-points) to 3.3 min (288 k-points, bands at 52 k-points) on 16 vCPUs (Intel Xeon), summing to 6.6 min.", "r²SCAN+SOC single point with band energies, 2 runs (20 atoms, 36 k-points): 87 s (bands at 15 k-points) and 1.8 min (with a search for the band edges over many further k-points) on 16 vCPUs (Intel Xeon).", "Together these used 7.5 vCPU-hours."]}}